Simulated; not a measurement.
{"formula": "Bi14MoO24", "space_group": "I4/m", "property": "refractive index and optical absorption", "method": {"name": "r²SCAN with spin–orbit coupling, by independent particles, with the shift that would give HSE06's gap without the coupling, and without excitons, local fields or phonons", "program": "dft", "known_error": "In our tests it missed 15 measured gaps of compounds of Tl, Pb or Bi by 0.4 eV on average, mostly too low, and eight refractive indices were 4% too high."}, "notes": ["Each transition is smeared by 0.1 eV, which limits how well an onset is placed."], "caution": "Some of these results are doubtful; see the notes after them.", "values": {"refractive_index_at_long_wavelengths": 2.94, "electronic_permittivity": 8.66, "refractive_index_at_589_nm": 2.46, "refractive_index_at_589_nm_by_polarisation": {"across c": 2.54, "along c": 2.29}, "birefringence_at_long_wavelengths": 0.014, "birefringence_at_589_nm": 0.257, "abbe_number": null, "onset_of_direct_absorption_at_1_per_μm_eV": 0.82, "onset_above_band_gap_eV": 0.19, "onset_of_direct_absorption_at_10_per_μm_eV": 1.0, "direct_absorption_at_589_nm_per_μm": 4.5, "efficiency_of_an_ideal_solar_cell_0.5_μm_thick_by_direct_absorption_percent": 17.3}, "structure": {"cell": {"a": 8.642, "c": 17.093}, "sites": [["Bi", "4e", 0, 0, 0.3444], ["Bi", "8h", 0.2033, 0.4394, 0], ["Bi", "16i", 0.1094, 0.7046, 0.1678], ["Mo", "2a", 0, 0, 0], ["O", "8g", 0, 0.5, 0.1209], ["O", "8h", 0.0491, 0.2067, 0], ["O", "16i", 0.0809, 0.2541, 0.2538], ["O", "16i", 0.1381, 0.177, 0.418]], "relaxed_in": "r²SCAN", "starting_structure": "a calculated one from the Materials Project"}, "ground_state": {"method": "r²SCAN", "program": "dft", "energy_above_hull_meV_per_atom": 110, "magnetic_order": "none"}, "notes_on_the_results": {"notes": ["Every transition is moved up by 0.36 eV, which without the coupling would make the least direct gap 0.67 eV, as in HSE06. The coupling widens r²SCAN's least direct gap by 0.01 eV, to 0.32 eV, which the shift makes 0.68 eV. It widens r²SCAN's band gap by 0.02 eV, and the same change turns the 0.61 eV in HSE06 into 0.62 eV.", "The polarisations' onsets lie close together: their spread, from where one reaches 1 per μm to where all do, is 0.01 eV.", "Up to 8 eV, the mean ε₂, smoothed by 0.1 eV, has peaks of 8.4 at 1.1 eV, 0.94 at 2.2 eV and 8.5 at 4.7 eV.", "Light of 589 nm lies above the direct gap, so the index there is the real part of a complex one, which we haven't tested and which can change fast with the wavelength. The mean index rises by 0.2167 from 656 to 486 nm, for an Abbe number of 6.7, which doesn't count, since the crystal absorbs at or near those wavelengths.", "Sunlight (AM1.5G) offers 61.4 mA/cm² above the band gap of 0.62 eV, of which a film 500 nm thick on a mirror, with no reflection at its front, absorbs 53.7 by direct transitions. With only the radiative loss of a perfect absorber with that gap, a film's efficiency would be 17.3%. That is as uncertain as the absorption near the edge.", "Without the coupling, by the same functional and shift, absorption would reach 1 per μm at 0.79 eV, which is 0.18 eV above its band gap of 0.61 eV; at 589 nm the absorption would be 6.2 per μm and the index 2.32; a film's efficiency would be 17.0%.", "The shift exceeds the unshifted direct gap with the coupling, so the strength of the absorption near the edge is uncertain.", "The onsets share the error of HSE06's gap. In our tests on 27 semiconductors to which it gave under 1 eV, HSE06 missed the measured gap by 0.2 eV on average.", "The remaining notes are on the crystal's structure and ground state.", "The crystal lies 110 meV per atom above another structure of this formula, one from the Materials Project in space group P1.", "The ground state's band edges weren't searched for again with spin–orbit coupling, so its gap with that may be too wide.", "In r²SCAN, a gap as narrow as this crystal's is often half the real one, or less."]}, "run_times": {"this_property": ["HSE06 single point with band energies, 2 runs (39 atoms, 32 k-points): 75 s (bands at 3 k-points) and 82 s (bands at 5 k-points) on 32 vCPUs (Intel Xeon).", "HSE06 single point (39 atoms, 32 k-points): 1.7 min on 32 vCPUs (Intel Xeon).", "r²SCAN+SOC single point with band energies (39 atoms, 32 k-points, with a search for the band edges over many further k-points): 79 s on 16 vCPUs (Intel Xeon).", "r²SCAN+SOC ground state and band symmetries (39 atoms, 4×4×4 k-mesh): 6.2 min on 16 vCPUs (AMD EPYC).", "r²SCAN+SOC single point with independent-particle optics (39 atoms, 4×4×4 k-mesh, 8×8×8 k-mesh for the optics, 638 bands): 22 min on 16 vCPUs (Intel Xeon).", "r²SCAN single point with independent-particle optics, 2 runs (39 atoms, 4×4×4 k-mesh, 319 bands): 65 s (k·p interpolation between the k-points) and 4.5 min (8×8×8 k-mesh for the optics) on 16 vCPUs.", "Together these used 12 vCPU-hours."]}}